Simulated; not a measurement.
{"formula": "LaScO3", "space_group": "Pnma", "property": "each d shell's own U and V, and the gap and moments with them", "method": {"name": "linear response for U and V in r²SCAN, starting from the crystal as relaxed in r²SCAN", "program": "dft", "settings": {"element": "Sc"}, "run_in": "r²SCAN+U+V", "as_run": ["The DFT code calculated U and V by linear response in r²SCAN, without spin and with no atom moved, and repeated that until they were self-consistent."], "by_quantity": ["band gap: r²SCAN with its own U and V"], "in_general": "U, the repulsion within a d shell, and V, that with the ligands' p shells, come from their occupations' response to shifted levels, self-consistently in r²SCAN, on the ground state's structure and magnetic order. A U belongs to its functional and orbitals, here the 2+ ions'. Gaps missed measured ones by 0.4 eV on average in chlorides, bromides and chalcogenides, and 1 in oxides. MnF₂'s is over 3 eV too narrow. The DFT code calculates the states, their responses and each U and V. Our own scripts take means, gaps and orbitals' shares from its outputs, and the middle of any V that it gives only as a range.", "caveats": ["U and V are calculated, but the orbitals on which they act were chosen here partly for giving gaps nearer to some measured ones, perhaps including this crystal's."]}, "notes": ["The DFT code calculated U and V by linear response in r²SCAN, without spin and with no atom moved, and repeated that until they were self-consistent."], "structure": {"cell": {"a": 5.796, "b": 8.097, "c": 5.678}, "sites": [["La", "4c", 0.0438, 0.25, 0.4891], ["Sc", "4a", 0, 0, 0], ["O", "4c", 0.4679, 0.25, 0.598], ["O", "8d", 0.2042, 0.5522, 0.7043]], "relaxed_in": "r²SCAN", "starting_structure": "a measured one from the Crystallography Open Database"}, "values": {"mean_U_by_linear_response_in_r²SCAN_in_eV": 4.55, "mean_V_to_the_ligands_by_linear_response_in_r²SCAN_in_eV": 0.86, "band_gap_by_r²SCAN+U+V_in_eV": 5.15, "band_gap_by_r²SCAN+U_with_its_own_U_and_no_V_in_eV": 5.09, "largest_moment_of_an_atom_by_r²SCAN+U+V_in_μB": 0}, "notes_on_the_results": {"notes": ["U: Sc 4.55 eV. V: Sc–O 0.86 eV at 2.10 to 2.11 Å.", "Raising the d levels of one Sc atom drives electrons out of its shell at 0.164 per eV with the potential held, and at 0.0977 once the other electrons have responded. U is roughly the difference of those two rates' reciprocals.", "Occupations of the natural d orbitals, out of 1: Sc, 1.09 electrons, 0.17 × 2, 0.07 × 3 of each spin.", "Band gap: U and V give 5.15 eV, the same U alone gives 5.09 eV, and plain r²SCAN gives 4.49 eV.", "Within 0.3 eV of the k-mesh's band edges, the valence band is 92% O p, and the conduction band 12% Sc d and 87% other orbitals. Here d is counted on the 2+ ions' orbitals, and the other orbitals are all the rest, such as s bands and the other cations' empty shells."]}, "run_times": {"this_calculation": ["r²SCAN+U+V self-consistent Hubbard parameters by DFPT with ground states and bands (20 atoms, 2×2×2 k-mesh, 2-point q-mesh): 3.9 min on 16 vCPUs (AMD EPYC)."]}}